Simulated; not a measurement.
{"formula": "Ag3Au4In", "space_group": "I4/mmm", "property": "optical response and colour of a metal", "method": {"name": "r²SCAN", "program": "dft", "known_error": "In our tests on 21 metals, its reflectance near 633 nm missed the measured one by 4 percentage points in the median, but by 19 to 28 in copper, TiN and AuAl₂, and in an earlier test by 38 in VN."}, "notes": ["The spectrum is that of independent particles, without local fields or spin–orbit coupling. The free electrons' damping isn't calculated, but taken as 0.1 eV. The transitions between bands are smeared by 0.1 eV, and their lifetimes, which would smooth peaks and dips, are left out.", "A reflectance is a flat surface's at normal incidence, and the colour is that of its mirror reflection in daylight. They and ε are means over polarisations. The film is free-standing and has that mean ε, and the sunlight is AM1.5G. The sphere is far smaller than the wavelength, and a value for a range is a mean over photon energy.", "r²SCAN puts the filled d bands of Ag and Au too high, so any transitions from them begin too low, in a true metal by some tenths of an eV.", "The lowest plasmon is taken as the first energy at which ε₁ rises through zero with an ε₂ under 2, or under 5 if that zero is sharp."], "structure": {"cell": {"a": 4.187, "c": 16.319}, "sites": [["Ag", "2a", 0, 0, 0], ["Ag", "4e", 0, 0, 0.2483], ["Au", "8g", 0, 0.5, 0.1261], ["In", "2b", 0, 0, 0.5]], "relaxed_in": "r²SCAN", "starting_structure": "a calculated one from the Alexandria database"}, "values": {"unscreened_plasma_energy_of_free_electrons_eV": 7.53, "least_unscreened_plasma_energy_over_polarisations_eV": 6.47, "polarisation_of_plasmon_and_onset": "across c", "lowest_plasmon_eV": null, "interband_onset_eV": null, "reflectance_percent": {"450 nm": 60, "550 nm": 77, "633 nm": 83, "650 nm": 85}, "permittivity_at_633_nm": {"ε1": -15, "ε2": 6.4}, "interband_ε2": {"0.5 eV": 100, "0.75 eV": 62, "1 eV": 21, "1.25 eV": 11, "1.5 eV": 6.4, "2 eV": 5.8, "3 eV": 6.0, "5 eV": 3.8}, "plasmonic_quality_−ε1/ε2_at_633_nm": 2.4, "colour_CIELAB": {"L*": 90, "a*": 0, "b*": 13, "C*": 13}, "sunlight_absorbed_by_an_opaque_piece_percent": 17, "daylight_through_a_10_nm_film_percent": 42, "width_of_hyperbolic_range_eV": 0.0, "absorption_of_a_small_sphere_in_water_um2_per_um3": {"400 to 700 nm": 28, "700 to 1350 nm": 1.2}, "mean_interband_ε2_from_800_to_2500_nm": 37}, "ground_state": {"method": "r²SCAN", "program": "dft", "energy_above_hull_meV_per_atom": 19, "magnetic_order": "none"}, "notes_on_the_results": {"notes": ["The free electrons' plasma energy is 7.53 eV (8.0 across c and 6.5 along c). The plasmon is given for light polarised across c, where the crystal conducts best. That polarisation's ε₁ first rises through zero at 5.97 eV, but with an ε₂ of 3.5 that is too damped to count as a plasmon. With such a loss a zero counts only if its width is under a fifth of its energy, and this one's width is more than that energy. That polarisation has no plasmon up to 23 eV.", "For light polarised across c, the ε₂ of the transitions between bands is already over 1 at 0.3 eV, the lowest energy that is looked at, so no onset is given.", "The absorption of a small sphere of it in water has no strong, clear peak between 0.5 and 5 eV, but rises to 94 μm² per μm³ by 5 eV. The sphere's plasmon needs ε₁ near −3.5 and a small ε₂."]}, "run_times": {"this_property": ["r²SCAN single point with independent-particle optics (8 atoms, 512 k-points, 119 bands, k·p interpolation between the k-points): 82 s on 4 vCPUs (AMD EPYC)."]}}